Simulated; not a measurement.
{"formula": "Y2VO5", "space_group": "C2/c", "property": "magnetic ground state among collinear orders", "method": {"name": "r²SCAN+U (U = 1 eV on V)", "program": "dft", "known_error": "On oxides and halides with a U in our tests, it told rightly whether a magnet has a net moment or is an antiferromagnet in 158 of 184, missed measured ordered moments by 0.3 μB on average, and gave an order to 10 of 11 that really have none."}, "notes": ["The moments are spins alone, and a site's is that within a sphere whose radius is about 0.4 of its atom's shortest bond.", "A U can give moments to a compound with one d electron that really has none, as it does the metal SrVO₃, and VO₂, whose ions really pair."], "caution": "Some of these results are doubtful; see the notes after them.", "values": {"magnetic_order": "ferromagnetic", "kind_of_order_is_decided_in_this_method": false, "net_moment_μB_per_formula_unit": 1.0, "magnetisation_T": 0.1, "site_moments_μB": {"V": 0.71}, "list_of_orders": [{"order": "spins opposed in none of the V–V pairs at 3.92 Å, none at 4.41 Å and all at 5.06 Å", "energy_meV_per_magnetic_atom": -0.4}, {"order": "spins opposed in none of the V–V pairs at 3.92 Å, all at 4.41 Å and none at 5.06 Å", "energy_meV_per_magnetic_atom": -0.1}, {"order": "spins opposed in none of the V–V pairs at 3.92 Å, all at 4.41 Å and all at 5.06 Å", "energy_meV_per_magnetic_atom": 0.0}, {"order": "parallel spins", "energy_meV_per_magnetic_atom": 0}, {"order": "spins opposed in all of the V–V pairs at 3.92 Å, all at 4.41 Å and all at 5.06 Å", "energy_meV_per_magnetic_atom": 0.3}]}, "structure": {"cell": {"a": 15.082, "b": 6.828, "c": 10.26, "beta": 121.75}, "sites": [["Y", "8f", 0.0326, 0.2396, 0.4557], ["Y", "8f", 0.1339, 0.1417, 0.8328], ["V", "8f", 0.1856, 0.4038, 0.3102], ["O", "8f", 0.0202, 0.1036, 0.903], ["O", "8f", 0.078, 0.515, 0.1473], ["O", "8f", 0.1115, 0.191, 0.3084], ["O", "8f", 0.194, 0.1596, 0.6674], ["O", "8f", 0.2064, 0.4298, 0.9576]], "relaxed_in": "r²SCAN+U (U = 1 eV on V)", "starting_structure": "a calculated one from the Materials Project"}, "ground_state": {"method": "r²SCAN+U", "program": "dft", "energy_above_hull_meV_per_atom": 68}, "notes_on_the_results": {"notes": ["By their coarse meshes of k-points, the list's energies can be several meV off.", "The lowest orders that were compared lie within 1 meV per magnetic atom of each other, so in this method the crystal would order only below about 10 K, if at all, unless other pairs of spins couple more strongly.", "The magnetic order is undecided, since the lowest states are too close to rank with confidence. One of them has opposed spins and no net moment, and the values are for another.", "No state is clearly lower than this one, of those found from 11 collinear starts. The list's distances and energies, per V, are from rougher runs with fewer k-points, on the structure relaxed from parallel spins. With the full k-points, and relaxed only where that promised a gain, the best other state lies 0.4 meV per V lower. That is so slight that parallel spins are shown by convention. The gap depends on the order: in r²SCAN+U and on the same k-points, another state, with opposed spins and no net moment, has a gap that is 0.10 eV wider. The list leaves out further states, from +0.1 up.", "The electrons with a U may settle in several states, and this is the lowest that a search found in this cell."]}}